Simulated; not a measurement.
{"formula": "PtPb", "space_group": "P6_3/mmc", "property": "relaxed structure and ground state", "method": {"name": "PBEsol", "program": "dft", "in_general": "The crystal is relaxed with density functional theory in a plane-wave PAW code, using PBEsol, a GGA functional, with spin. DFT starts from a learned potential's guess (PET-MAD or PET-OMat) where that lies near the starting structure, and from the starting structure too where the guess goes far. A few collinear magnetic orders are tried wherever a moment survives, and the relaxation keeps the starting symmetry unless such an order lowers it. All this is at 0 K, for perfectly ordered crystals, without zero-point energy, spin–orbit coupling, a Hubbard U or long-range dispersion forces."}, "values": {"volume_Å3_per_atom": 21.89, "density_g_per_cm3": 15.26, "formation_energy_eV_per_atom": -0.207, "band_gap_eV": 0.0, "magnetic_order": "none"}, "structure": {"cell": {"a": 4.298, "c": 5.475}, "sites": [["Pt", "2a", 0, 0, 0], ["Pb", "2c", "1/3", "2/3", 0.25]], "relaxed_in": "PBEsol", "starting_structure": "a calculated one from the Materials Project", "before_relaxation": {"space_group": "P6_3/mmc", "cell": {"a": 4.327, "c": 5.525}, "sites": [["Pt", "2a", 0, 0, 0], ["Pb", "2c", "1/3", "2/3", 0.25]]}}, "notes_on_the_results": {"notes": ["Relaxed PtPb: space group P6_3/mmc, 4 atoms in the primitive cell, 21.89 Å³ per atom, 15.26 g/cm³", "Neighbours: Pt has 2 Pt at 2.74 Å and 6 Pb at 2.83 Å. Pb has 6 Pt at 2.83 Å. The shortest Pb–Pb distance is 3.69 Å.", "Formation energy: −0.207 eV per atom, from fcc Pt (space group Fm-3m) and fcc Pb (space group Fm-3m).", "Magnetism: no moments. No lower state came from starting with parallel spins.", "Band gap (PBEsol): none, so it is a metal. The density of states at the Fermi level, averaged over about 0.1 eV, is 0.50 per eV per atom."]}, "run_times": {"this_calculation": ["PBEsol single point, 4 runs (4 atoms): from 3 s (448 k-points, spin-polarised, light settings) to 4 s (448 k-points, light settings) on 4 vCPUs (AMD EPYC), summing to 15 s.", "PBEsol relaxation, 2 runs (4 atoms, 5 steps): 7 s (567 k-points) and 15 s (3,072 k-points) on 4 vCPUs (AMD EPYC).", "PBEsol single point with band energies (4 atoms, 567 k-points, bands at 201 k-points): 7 s on 4 vCPUs (AMD EPYC).", "Together these used 2.9 vCPU-minutes."]}}